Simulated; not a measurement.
{"formula": "ZrTi4Ni2", "space_group": "Cmmm", "property": "electric field gradients and quadrupole couplings", "method": {"name": "r²SCAN", "program": "our DFT code", "known_error": "In our tests on 74 crystals, 83 quadrupole couplings of various elements lay typically 10% from the measured ones, and within 25% four times in five, though small ones can be far off."}, "notes": ["The gradients are for atoms at rest. Vzz is the tensor's principal value of largest size. A coupling is the size of eQVzz/h, for the isotope's tabulated quadrupole moment Q (Stone, IAEA, INDC(NDS)-0833, 2021). A site's number counts its element's sites in the structure's order.", "The gradient at Ni is less sure than the known error says. In our repeats of gradients over 0.3 × 10²¹ V/m² that passed our other checks, our DFT code's and VASP's sizes differed by over a quarter at 17 of 48 sites of Ni and 12 of 44 of Ir, against 4% of all others."], "caution": "Some of these results are doubtful; see the notes after them.", "structure": {"cell": {"a": 4.104, "b": 13.579, "c": 4.099}, "sites": [["Zr", "2a", 0, 0, 0], ["Ti", "4i", 0, 0.3226, 0], ["Ti", "4j", 0, 0.1807, 0.5], ["Ni", "4j", 0, 0.4188, 0.5]], "relaxed_in": "r²SCAN", "starting_structure": "a calculated one from the Alexandria database"}, "values": {"sites": {"Zr": {"Vzz_1e21_V_per_m2": 1.25, "asymmetry": 0.9, "isotope": "91Zr", "quadrupole_coupling_size_MHz": 5.3, "highest_NQR_line_MHz": 1.43}, "Ti1": {"Vzz_1e21_V_per_m2": -3.15, "asymmetry": 0.4, "Vzz_axis": "along c", "isotope": "49Ti", "quadrupole_coupling_size_MHz": 18.8, "highest_NQR_line_MHz": 3.97}, "Ti2": {"Vzz_1e21_V_per_m2": -3.53, "asymmetry": 0.06, "Vzz_axis": "along a", "isotope": "49Ti", "quadrupole_coupling_size_MHz": 21.1, "highest_NQR_line_MHz": 4.51}, "Ni": {"Vzz_1e21_V_per_m2": -0.39, "asymmetry": 0.61, "isotope": "61Ni", "quadrupole_coupling_size_MHz": 1.54, "highest_NQR_line_MHz": 0.817}}}, "ground_state": {"method": "r²SCAN", "program": "our DFT code", "energy_above_hull_meV_per_atom": 83, "magnetic_order": "none"}, "notes_on_the_results": {"notes": ["At Zr and Ni, a coarser mesh of k-points may change the gradient by up to a quarter, or by 0.04 × 10²¹ V/m² where it is small.", "Where the asymmetry is near 1, Vzz's sign and axis say little."]}, "run_times": {"this_property": ["Our DFT code, r²SCAN single point with electric field gradients, 2 runs (7 atoms): 21 s (1,664 k-points) and 37 s (3,528 k-points) on 16 vCPUs (Intel Xeon)."]}}